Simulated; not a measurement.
{"formula": "Rb4Dy3NpS8", "space_group": "R-3m", "property": "refractive index and optical absorption", "method": {"name": "r²SCAN+rVV10 by independent particles, moved to HSE06's gap, without excitons, local fields, phonons or spin–orbit coupling", "program": "our DFT code", "known_error": "We have no test on magnets or with 4f electrons held in the core, and in our tests on 54 other crystals with direct gaps over 1.2 eV, it missed the refractive index measured below the gap by 3% on average."}, "notes": ["Spin–orbit coupling, which is left out, splits a partly filled f shell, and may change the gap and this spectrum markedly.", "The onsets share the error of HSE06's gap. We have no test on such magnets, and in our tests on four magnetic dioxides of actinides HSE06 missed the measured gap by 0.3 eV on average.", "The remaining notes are on the crystal's structure and ground state.", "Dy is calculated as trivalent, with its 4f electrons held in the core, so their moment and levels are left out. Its PAW file is pslibrary's, regenerated with an added f projector that was set by agreement with VASP.", "A partly filled 5f shell has several states in r²SCAN, and a calculation can end in one that is up to 0.1 eV per atom above the lowest, with another gap and another ranking of the magnetic orders.", "The ground state's moments on neptunium are the spins alone, without the orbital moments that spin–orbit coupling brings. The real moments on neptunium, and their order, may be quite different, or they may vanish.", "r²SCAN puts the filled 5f levels of neptunium too high and the empty ones too low, so the real gap may be much wider than r²SCAN's.", "With spin–orbit coupling a gap in r²SCAN+rVV10 is usually too narrow, so it needn't be nearer the real one than the gap without.", "The ground state's values with spin–orbit coupling are our DFT code's without it, plus the changes that VASP finds in r²SCAN, since our DFT code can't add it with our PAW files that hold 4f electrons in the core.", "r²SCAN+rVV10 can choose the wrong magnetic order, or give one to a crystal that really has none."], "caution": "Some of these results are doubtful; see the notes after them.", "values": {"refractive_index_at_long_wavelengths": 2.19, "electronic_permittivity": 4.8, "refractive_index_at_589_nm": 2.41, "refractive_index_at_589_nm_by_polarisation": {"across c": 2.53, "along c": 2.15}, "birefringence_at_long_wavelengths": 0.177, "birefringence_at_589_nm": 0.372, "abbe_number": null, "onset_of_direct_absorption_at_1_per_μm_eV": 1.88, "onset_above_band_gap_eV": 0.05, "onset_of_direct_absorption_at_10_per_μm_eV": 4.3, "direct_absorption_at_589_nm_per_μm": 3.5, "efficiency_of_an_ideal_solar_cell_0.5_μm_thick_by_direct_absorption_percent": 24.2}, "structure": {"cell": {"a": 8.141, "c": 22.814}, "sites": [["Rb", "3a", 0, 0, 0], ["Rb", "9e", 0.5, 0, 0], ["Dy", "9d", 0.5, 0, 0.5], ["Np", "3b", 0, 0, 0.5], ["S", "6c", 0, 0, 0.2311], ["S", "18h", 0.1635, 0.8365, 0.1018]], "relaxed_in": "r²SCAN+rVV10", "starting_structure": "a calculated one from the Alexandria database"}, "ground_state": {"method": "r²SCAN+rVV10", "program": "our DFT code", "energy_above_hull_meV_per_atom": 2, "magnetic_order_without_4f_moments": "ferromagnetic", "kind_of_order_is_decided_in_this_method": false}, "notes_on_the_results": {"notes": ["Every transition is moved up by 0.94 eV, which makes the least direct gap 1.83 eV, as in HSE06. That is also its band gap. The calculated cell is nearly 4 copies of a smaller one, whose bands it folds together, so the least direct gap here may be an indirect gap of that smaller cell.", "The transition across r²SCAN+rVV10's least direct gap, at Γ in this cell's folded zone, is weak: its Kane energy 2|p|²/m is 0.31 eV, as a mean over polarisations (0.47 across c and 0.00 along c). Several states lie at each end, and the Kane energy is summed over those at one end. The first transition at that point whose mean Kane energy is 1 eV or more lies 1.43 eV higher.", "Some polarisation reaches 1 per μm at 1.86 eV, and at 2.90 eV all of them do, a spread of 1.04 eV. By axis, it is first reached at 1.86 eV across c and 2.90 eV along c.", "Up to 9 eV, the mean ε₂, smoothed by 0.1 eV, has peaks of 1.2 at 2.5 eV, 0.84 at 3.3 eV, 5.2 at 5.2 eV and 6.9 at 8.5 eV.", "Light of 589 nm lies above the direct gap, so the index there is the real part of a complex one, which we haven't tested and which can change fast with the wavelength. The mean index doesn't rise from 656 nm to 486, where it is 2.41 and 2.26, so it has no Abbe number.", "Sunlight (AM1.5G) offers 18.9 mA/cm² above the band gap of 1.83 eV, of which a film 500 nm thick on a mirror, with no reflection at its front, absorbs 17.2. With only the radiative loss of a perfect absorber with that gap, a film's efficiency would be 24.2%. That is as uncertain as the absorption near the edge.", "The shift exceeds the gap that it corrects, so the strength of the absorption near the edge is uncertain. Where that absorption is strong, the index is uncertain too, even at long wavelengths. In a magnet one shift for all transitions is crude, and those within an ion's own shell, which colour many such crystals, are missing. With Np, spin–orbit coupling could lower the edge by anything from almost nothing to about 1.2 eV, and no value from this spectrum is corrected for that. If p, d or f levels of Np form a band edge, spin–orbit coupling mixes them, which can brighten a weak or forbidden transition, though not one that parity forbids, and can shrink the spread between polarisations. The 4f electrons of Dy are held in the core, so every transition from or to them is missing, and the real crystal can absorb light below these onsets. r²SCAN+rVV10 misplaces the f levels of Np, so the transitions from or to them are unreliable.", "The remaining notes are on the crystal's structure and ground state.", "The magnetic order is undecided, since the lowest states are too close to rank with confidence.", "The gap depends on the order: in r²SCAN+rVV10 and on the same k-points, another state, with opposed spins and no net moment, has a gap that is 0.09 eV wider.", "The ground state's band edges weren't searched for again with spin–orbit coupling, so its gap with that may be too wide."]}, "run_times": {"this_property": ["Our DFT code, HSE06 single point with band energies, 2 runs (16 atoms, 16 k-points, bands at 2 k-points, spin-polarised): 2.3 to 7.3 min each on 16 vCPUs (Intel Xeon).", "Our DFT code, PBEsol+U single point, 3 runs (16 atoms, 9 k-points, spin-polarised): 7 to 41 s each on 4 vCPUs (AMD EPYC), summing to 59 s.", "Our DFT code, PBEsol+U search for the lowest filling of the orbitals (16 atoms, 9 k-points, spin-polarised, light settings): 10 s on 4 vCPUs (AMD EPYC).", "Our DFT code, r²SCAN+rVV10 single point with independent-particle optics, 2 runs (16 atoms, 98 k-points, spin-polarised): 58 s (1 k-point for the optics, 52 empty bands) and 17 min (105 empty bands, k·p interpolation between the k-points) on 16 vCPUs (Intel Xeon).", "Together these used 7.3 vCPU-hours."]}}